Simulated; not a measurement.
{"formula": "SrIn", "space_group": "Cmcm", "property": "orbital make-up of the electronic states", "method": {"name": "r²SCAN, with Löwdin's projections of the states", "program": "our DFT code", "known_error": "In our tests on 61 crystals, our DFT code and VASP agreed within 0.05 eV on a centre and 1 point on a share nine times in ten, but another choice of orbitals often changes a share by 10 to 60% of itself, and typically moves a centre by 0.1 eV, or by 0.3 for an early metal's d and 0.7 for a metal's p."}, "notes": ["Our DFT code projects the states on free atoms' orbitals, made orthogonal by Löwdin's method, and our own script averages over energy, so counts and shares are approximate.", "A shell's centre is the mean energy of the middle 80% of its filled states, over all its element's atoms, and its marks are the means around their 10% and 90% points. Its count includes its share of the bonds, so a formally empty shell has one too.", "Energies are from the Fermi level, and states are counted down to −17 eV. A shell may have gaps between its marks, so its centre is a mean and needn't be a level. Weight in a distant band can pull a mark far out, and the centre too.", "Densities of states are of both spins, and are converged to about 5%, except beside narrow peaks and in dips. Those at the Fermi level are averaged over about 0.1 eV, so beside a steep edge they take in its tail.", "The rest of the states lies in shells that aren't named, such as most elements' outer s, or in no orbital, as between the atoms. Most metals' empty p shells aren't projected on, so their neighbours' counts and shares take in part of that weight.", "The empty d shell of Sr is projected on for the shares, and not for the counts.", "The d shell of Sr is wide enough to take in part of the neighbours' states, so its weight at the Fermi level can be too high.", "These states are calculated without spin–orbit coupling, which would split In 5p."], "values": {"filled_shells": {"In 5s": {"electrons_per_atom": 1.5, "centre_eV": -5.21, "lower_mark_eV": -6.8, "upper_mark_eV": -2.6}, "In 5p": {"electrons_per_atom": 2.8, "centre_eV": -1.35, "lower_mark_eV": -4.3, "upper_mark_eV": -0.3}}, "states_at_the_fermi_level_per_eV_per_atom": 0.47, "mean_states_per_eV_per_atom_in_ranges_from_the_fermi_level": {"−1.5 to 0 eV": 0.72, "−0.3 to 0 eV": 0.53, "0 to 0.3 eV": 0.44, "0 to 1.5 eV": 0.68}, "shares_at_the_fermi_level_percent": {"In 5p": 55, "Sr 4d": 38, "In 5s": 2, "the rest": 5}, "states_at_the_fermi_level_per_eV_per_atom_of_its_element": {"Sr 4d": 0.35, "In 5s": 0.021, "In 5p": 0.52}}, "structure": {"cell": {"a": 4.458, "b": 12.791, "c": 4.969}, "sites": [["Sr", "4c", 0, 0.1456, 0.25], ["In", "4c", 0, 0.4289, 0.25]], "relaxed_in": "r²SCAN", "starting_structure": "a calculated one from the Alexandria database"}, "ground_state": {"method": "r²SCAN", "program": "our DFT code", "energy_above_hull_meV_per_atom": 0, "magnetic_order": "none"}, "notes_on_the_results": {"notes": ["Within 1.5 eV of the Fermi level the density of states, per eV and atom and averaged over about 0.1 eV, is highest (1.04) at −0.70 eV. It stays above half of that from −1.53 to −0.12 eV, which reaches beyond those 1.5 eV. Within 1.5 eV of the Fermi level it is lowest (0.39) at +0.30 eV."]}, "run_times": {"this_property": ["Our DFT code, r²SCAN single point with density of states, 2 runs (4 atoms, 567 k-points, 3,328-point k-mesh for the density of states): 8 to 9 s each on 16 vCPUs (AMD EPYC).", "Of these, the runs added for the analysis of the shells (methods run: r²SCAN) used 2.1 vCPU-minutes.", "Of these, the runs added for the analysis of the Fermi level (methods run: r²SCAN) used 2.4 vCPU-minutes.", "A calculation may also rest on runs that weren't added for it."]}}